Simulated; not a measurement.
{"formula": "PuZnPN", "space_group": "R-3m", "property": "Bader charges", "method": {"name": "r²SCAN, with Bader's analysis of the density", "program": "our DFT code", "known_error": "In our tests on over 100 crystals, our DFT code's and VASP's mean charges of an element differed by 0.01 e in the median, and by about 0.3 e at most, in perchlorates, where our DFT code's match a calculation with all the electrons."}, "notes": ["A Bader charge is not an oxidation state: in a salt it's usually smaller, and in an alloy it also counts how the atoms share the space.", "Our own script averages the atoms' charges, and gives any maximum of the density on a bond between two like atoms of a non-metal or metalloid to those atoms.", "Electrons between the atoms, as in an electride, count as an atom's unless the density has a maximum there.", "The values leave out spin–orbit coupling.", "The remaining notes are on the crystal's structure and ground state.", "A partly filled 5f shell has several states in r²SCAN, and a calculation can end in one that is up to 0.1 eV per atom above the lowest, with another gap and another ranking of the magnetic orders. In our tests, r²SCAN's volumes for metals with moments on plutonium ran from 6% too small to 10% too large.", "The ground state's moments on plutonium are the spins alone, without the orbital moments that spin–orbit coupling brings. The real moments on plutonium, and their order, may be quite different, and in many such metals they vanish.", "DFT can miss strong correlation in the 5f bands of plutonium, so the real states at the Fermi level may be quite different.", "r²SCAN can give a metal moments that are too large, or that the real one lacks, and can choose the wrong order."], "structure": {"cell": {"a": 3.879, "c": 30.43}, "sites": [["Pu", "6c", 0, 0, 0.1209], ["Zn", "6c", 0, 0, 0.3038], ["P", "6c", 0, 0, 0.3871], ["N", "6c", 0, 0, 0.1952]], "relaxed_in": "r²SCAN", "starting_structure": "a calculated one from the Alexandria database"}, "values": {"mean_charges_e": {"Pu": 1.93, "Zn": 0.64, "P": -1.11, "N": -1.46}, "mean_basin_volumes_Å3": {"Pu": 17.9, "Zn": 12.8, "P": 22.1, "N": 13.2}}, "ground_state": {"method": "r²SCAN", "program": "our DFT code", "energy_above_hull_meV_per_atom": 0, "magnetic_order": "ferromagnetic"}, "run_times": {"this_property": ["Our DFT code, r²SCAN single point with Bader charges (8 atoms, 784 k-points, spin-polarised): 26 s on 16 vCPUs (Intel Xeon)."]}}